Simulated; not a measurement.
{"formula": "Ca2MnCu3Ge4", "space_group": "P-4m2", "property": "magnetocrystalline anisotropy and orbital moments", "method": {"name": "r²SCAN with spin–orbit coupling, in the projected form, by second variation, summed by tetrahedra", "program": "dft", "known_error": "On 20 ferromagnetic metals in our tests, given their measured structures and orders, it had the measured easy direction for 16 and the anisotropy constant within a factor of two for 10, but another order can reverse its sign. r²SCAN has no unique form for spins that can tilt. On 60 random magnets with small cells, in the DFT code but with smearing, older PAW data and coarser k-meshes, the spin–orbit part in its multicollinear form, which we trust less, differed from the projected form's by a median of 21%, and had the other sign for 6. In the projected form, second variation came within 10% of self-consistent runs for 56 of the 58 of those that had both."}, "notes": ["These values belong to the calculated collinear order, which may well not be the real one, and another order would have others.", "The anisotropy is for 0 K, and includes the dipolar energy. We haven't tested the orbital moments against measurements.", "An element's sites are numbered as they come in the structure.", "The remaining notes are on the crystal's structure and ground state.", "r²SCAN can give a metal moments that are too large, or that the real one lacks, and can choose the wrong order."], "caution": "The crystal's structure or ground state is in some doubt; see the notes after the results.", "values": {"anisotropy_constant_MJ_per_m3": -0.12, "anisotropy_energy_meV_per_magnetic_atom": -0.14, "easy_plane_at_right_angles_to": "c", "direction_is_clear_of_the_k_point_error": true, "field_that_turns_it_out_of_the_plane_T": 1.4, "spin_magnetisation_T": 0.22, "orbital_moments_μB": {"spins along c": {"Mn": 0.012, "Cu1": 0.003, "Cu2": 0.0}, "spins along a": {"Mn": 0.011, "Cu1": 0.003, "Cu2": 0.002}}}, "structure": {"cell": {"a": 4.099, "c": 10.491}, "sites": [["Ca", "2g", 0, 0.5, 0.2517], ["Mn", "1a", 0, 0, 0], ["Cu", "1b", 0.5, 0.5, 0], ["Cu", "2g", 0, 0.5, 0.6337], ["Ge", "1c", 0.5, 0.5, 0.5], ["Ge", "1d", 0, 0, 0.5], ["Ge", "2g", 0, 0.5, 0.8637]], "relaxed_in": "r²SCAN", "starting_structure": "a calculated one from the Alexandria database"}, "ground_state": {"method": "r²SCAN", "program": "dft", "energy_above_hull_meV_per_atom": 39, "magnetic_order": "ferromagnetic", "kind_of_order_is_decided_in_this_method": false}, "notes_on_the_results": {"notes": ["Spin–orbit coupling is added to the collinear state by second variation. In r²SCAN the spin moments within atomic spheres are Mn 3.60, Cu1 −0.04, Ge3 −0.12 μB.", "The spins lie in the plane at right angles to c. Along c they cost 0.137 meV per magnetic atom more, so K = −0.124 MJ/m³, to within about 0.014 from the k-points and how they are summed.", "In meV per magnetic atom, the energy along a less that along c is made of −0.091 from spin–orbit coupling in second variation with smearing, −0.003 from removing the smearing and −0.043 from the dipolar fields between the atoms (without a sample's shape). Half the change in each element's spin–orbit energy is Ca −0.007, Mn −0.030, Cu −0.007, Ge −0.046. That splits what two elements cause together equally between them, and would add up to the first part if second order were exact.", "Orbital moments are means over a site's atoms, projected on orthogonalised (Löwdin) atomic orbitals, in second variation, and positive where parallel to the atom's spin.", "As a magnet it has no easy axis, and so no magnetic hardness.", "The dipolar part is summed over the spin density of the run without spin–orbit coupling. It leaves out each atom's field on itself, taking an atom to be all the points that lie nearest to it. With touching spheres as the atoms, it would be −0.041 meV per magnetic atom, in place of −0.043.", "In its projected form, r²SCAN sees the spin density only along the direction that is being tested, so a tilt of the spins away from that direction has no exchange field.", "The finest k-mesh has 2,592 points. The directions' energies are summed on it by tetrahedra, which have no smearing but converge more slowly with the k-mesh. The density, the spin and orbital moments and the elements' shares have a Gaussian smearing of 0.1 eV. The PAW data and the cutoff, of 528 eV, are the defaults of the DFT code.", "The remaining notes are on the crystal's structure and ground state.", "The magnetic order is undecided, since the lowest states are too close to rank with confidence."]}, "run_times": {"this_property": ["r²SCAN single point (10 atoms, 324 k-points, spin-polarised): 36 s on 4 vCPUs (Intel Xeon).", "NumPy and SciPy, dipolar sum over the spin density: 5 s on 4 vCPUs (Intel Xeon).", "r²SCAN single point with force-theorem magnetic anisotropy, continued from the converged state (10 atoms, 324 k-points, 2,592-point k-mesh for the non-self-consistent bands, spin-polarised): 4.6 min on 4 vCPUs (Intel Xeon).", "Together these used 21 vCPU-minutes."]}}